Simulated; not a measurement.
{"formula": "Tb3CuSnS7", "space_group": "P6_3", "property": "point defect", "of": {"defect": "Cu on Tb's site"}, "method": {"name": "r²SCAN supercell at one k-point, searched from several starting structures in PBEsol, corrected for its size, and set against HSE06's band edges", "program": "VASP 6.6.1, with our DFT code for the band edges and the permittivity, and pydefect 0.10.1 for the correction"}, "notes": ["Charges from 0 to −4 were calculated, in a supercell of 48 atoms whose images lie 9.8 Å apart. There, at one mean-value k-point, away from Γ, VASP relaxed 17 defect structures with PBEsol, and then, with r²SCAN, the best at each charge that the defect held. A relaxation stops, often at its first step in the second functional, once it is predicted to gain under 4 meV more in the first or 8 meV in the second, and that gain is counted. One that runs out of steps may have up to 50 meV left. The size correction (after Kumagai and Oba) uses a static permittivity of 14.5 to 15.6 by axis.", "The remaining notes are on the crystal's structure and ground state.", "Tb is calculated as trivalent, with its 4f electrons held in the core, so their moment and levels are left out. Its PAW file is pslibrary's, regenerated with an added f projector that was set by agreement with VASP.", "r²SCAN puts Cu's and Ag's filled d levels too high, so such a compound's gap is typically 0.6 to 1.1 eV too narrow, and can close.", "The ground state's values with spin–orbit coupling are our DFT code's without it, plus the changes that VASP finds in r²SCAN, since our DFT code can't add it with our PAW files that hold 4f electrons in the core."], "caution": "Some of these results are doubtful; see the notes after them.", "structure": {"cell": {"a": 9.756, "c": 6.251}, "sites": [["Tb", "6c", 0.1522, 0.3601, 0], ["Cu", "2a", 0, 0, 0.1122], ["Sn", "2b", "1/3", "2/3", 0.4342], ["S", "2b", "1/3", "2/3", 0.815], ["S", "6c", 0.0829, 0.5615, 0.2555], ["S", "6c", 0.1152, 0.2604, 0.5802]], "relaxed_in": "r²SCAN", "starting_structure": "a calculated one from the Materials Project"}, "values": {"host_band_gap_eV": 2.56, "stable_charges": null, "transition_levels": [{"charges": "0/-1", "above_valence_band_eV": null, "below_conduction_band_eV": null}, {"charges": "-1/-2", "above_valence_band_eV": 1.28, "below_conduction_band_eV": 1.28}, {"charges": "-2/-4", "above_valence_band_eV": null, "below_conduction_band_eV": null}], "formation_energy_with_fermi_level_at_valence_band_top_eV": {"0": null, "-1": 2.9, "-2": 4.18, "-3": 6.98, "-4": null}, "formation_energy_with_fermi_level_in_mid_gap_eV": 1.62, "growth_for_these_energies": {"favours_the_defect": "most", "chemical_potentials_from_elements_at_0_K_eV": {"Cu": -0.34, "Tb": -5.28}, "in_equilibrium_with": ["solid SnS₂ from the Materials Project", "solid Sn₂S₃ from the Materials Project", "solid Tb₂S₃ from the Materials Project", "solid Cu₃SnS₄ from Alexandria"]}, "unpaired_electrons_outside_4f_shells": {"0": 0, "-1": 1, "-2": 0, "-4": 0}, "capture_of_a_carrier": {"charge_before": -2, "captures": "hole", "zero_phonon_line_eV": 1.28, "relaxation_energy_eV": null, "mean_phonon_energy_meV": null, "huang_rhys_factor": null, "classical_barrier_to_nonradiative_capture_eV": null, "emission_peak_if_radiative_eV": null, "emission_width_at_300_K_eV": null}}, "ground_state": {"method": "r²SCAN", "program": "our DFT code", "energy_above_hull_meV_per_atom": 1, "magnetic_order_without_4f_moments": "none"}, "notes_on_the_results": {"notes": ["Aligned by the mean electrostatic potential, HSE06's valence-band top lies 0.52 eV below r²SCAN's, and its conduction-band bottom 0.17 eV above r²SCAN's, whose gap is 1.88 eV with the supercell's settings. These values leave out spin–orbit coupling, which hardly changes the ground state's gap. The 4f electrons of Tb are held in the core, so any band edge, level or trapping that they would bring is left out. Unless it is said below, a deep level stays put while those edges move, so its depth changes by that edge's shift.", "At a charge of −2, it has 3 S at 2.17 to 2.55 Å and 1 Cu at 2.70 Å, where Tb had 7 S at 2.73 to 3.15 Å and 1 Cu at 3.13 Å (of which 4 S are now 3.54 to 4.67 Å away), and lies 1.6 Å off the site. At a charge of −1, with one unpaired electron and 42% of the atoms' spin on one Cu, it has 5 S at 2.42 to 2.46 Å, where Tb had 7 S at 2.73 to 3.15 Å and 1 Cu at 3.13 Å (of which 1 Cu is now 3.51 Å away and 2 S are now 3.81 to 4.09 Å away), and lies 0.9 Å off the site. At a charge of 0, it has 5 S at 2.36 to 2.52 Å, where Tb had 7 S at 2.73 to 3.15 Å and 1 Cu at 3.13 Å (of which 1 Cu is now 3.50 Å away and 2 S are now 3.77 to 4.04 Å away), and lies 0.8 Å off the site. At a charge of −4, it has 4 S at 2.30 to 2.38 Å, where Tb had 7 S at 2.73 to 3.15 Å and 1 Cu at 3.13 Å (of which 1 Cu is now 4.04 Å away and 4 S are now 3.35 to 4.25 Å away), and lies 1.6 Å off the site.", "These energies put the crystal 1 meV per atom above its competing phases of other formulas, which is within the functional's error, so it is taken as level with them, which narrows the chemical potentials' range or fixes them.", "At a charge of −2 the defect can capture a hole from the valence-band top, which frees 1.28 eV. The energy that the atoms then give to phonons is uncertain, since before they move the captured carrier may lie partly in a band, so it isn't given, and nor is what follows from it. Any error in HSE06's gap passes into these energies. Transitions within Cu's own d or f shells weren't calculated.", "Where Cu has a partly filled d or f shell, its levels are less sure, since r²SCAN misplaces such a shell. No run was made at a positive charge, since the search stops where PBEsol shows no level of the defect's own for more holes, so such a state isn't ruled out. That near the conduction-band bottom, and at so high a charge, (−2/−4) may not lie in the gap at all, given the error of the correction for the cell's size. Not every starting structure settled in the search for a distortion that traps a hole at a charge of −4, so a lower state at a charge of −3 may have been missed.", "This method gives each carrier all of its band edge's move from r²SCAN to HSE06, or none of it, though a carrier may really take a part. Carriers that several atoms near the defect share are given none, which may leave the calculated state too low at a charge of 0 and −1. Carriers in a wide orbital are given all of it, which raises the calculated state by 0.2 eV at a charge of −3, and may be too much. So the energy at a charge of 0 turns on that, and isn't settled. That leaves the list of stable charges and the level (0/−1) unsettled.", "These numbers aren't settled, and are only for information. The charges that came out stable are 0, −1, −2 and −4. With the Fermi level at the valence-band top, the formation energy came out at 2.17 eV at a charge of 0. Counted from the valence-band top, the runs put the level (0/−1) at 0.73 eV.", "With the Fermi level near enough to the conduction-band bottom its energy may be below zero, and if so it would form until it had pushed the Fermi level back.", "The level (−2/−4) lies inside r²SCAN's own conduction band, and would leave the gap if it moved with that edge to HSE06's. By this method, the last electron at a charge of −4 is bound hardly more deeply, if at all, than one that traps itself in the perfect crystal, which gains perhaps 0.28 eV with its self-interaction avoided. So it may belong or pass to the host, and that charge may not be stable. Each charge's spin was chosen at a k-point that splits degenerate levels, and in PBEsol unless another came close there, so a higher one may be the true one. Only the nearest neighbours are listed, so longer bonds may be left out. HSE06 often makes so wide a gap too narrow, by a few tenths of an eV or, in the widest, by over 2 eV, so levels may lie further from one edge or both than is given, and one just inside the true gap may be missed. The edges' error also passes into the formation energies of charged states, and of those with a shallow or localised carrier.", "At one or more charges, the potentials at the distant atoms, on which the correction for the supercell's size is aligned, disagree among themselves. So that correction is unusually uncertain there, and the values that it's likeliest to spoil aren't given."], "on_the_method": {"known_error": "This sort of defect wasn't checked systematically, but donors' levels deeper than 0.1 eV were 0.4 eV from measured ones on average, and anion vacancies' 0.6 eV; formation energies were 0.5 eV off for Schottky and Frenkel pairs, nearly all in halides, and a like calculation of neutral oxygen vacancies was 0.8 eV off."}}, "run_times": {"this_property": ["Our DFT code, r²SCAN single point (24 atoms, 36 k-points): 23 s on 4 vCPUs (AMD EPYC).", "Our DFT code, HSE06 single point with band energies (24 atoms, 36 k-points, bands at 1 k-point): 4.8 min on 16 vCPUs (AMD EPYC).", "Our DFT code, r²SCAN single point with band energies (24 atoms, 45 k-points, bands at 4 k-points): 35 s on 4 vCPUs (AMD EPYC).", "Our DFT code, r²SCAN DFPT Γ-point phonons, permittivity and Born charges with their ground state (24 atoms, 45 k-points, 288-point k-mesh for the field's response in a reduced basis): 32 min on 16 vCPUs (AMD EPYC).", "pydefect, finite-size charge corrections, 20 runs: 2 to 3 s each on 4 vCPUs (Intel Xeon), summing to 41 s.", "Its runs, timed or not, include those on the perfect crystal, and any on an element, but not those behind its hull of competing phases."]}}